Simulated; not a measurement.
{"title": "On β-ZrF₄(100) with one added ZrF₄ unit, one Zr atom takes 2 I in exchange for the surface's halide", "sort": "ligand exchange", "process": "A model of a step in thermal atomic layer etching. Materials and reagents are varied systematically, so this pair needn't be a known or workable etch.", "surface": "β-ZrF₄(100) with one added ZrF₄ unit. The reacting atom is the added Zr. As prepared it has 6 F as neighbours, of which 2 F are terminal. But the starting surface here is a rebuilt form that a search found, 0.06 eV below the prepared one in r²SCAN+rVV10, in which the Zr atom has 6 F as neighbours.", "notation": "Each energy is that of its equation's right side less the left, so it's negative where energy is released. What isn't in square brackets is a gas.", "series": [{"series": "On fluorides and fluorinated surfaces, a metal atom takes 2 I in exchange for the surface's halide", "what_changes": "the surface", "here": "β-ZrF₄(100) with one added ZrF₄ unit"}, {"series": "On surfaces of ZrF₄, a metal atom takes 2 I in exchange for the surface's halide", "what_changes": "the face or the site", "here": "β-ZrF₄(100) with one added ZrF₄ unit"}, {"series": "On β-ZrF₄(100) with one added ZrF₄ unit, one Zr atom takes 2 of an anionic ligand in exchange for the surface's halide", "what_changes": "the ligand", "here": "I"}, {"series": "On β-ZrF₄(100) with one added ZrF₄ unit, one Zr atom takes one I after another", "what_changes": "their number", "here": 2}], "method": {"slab": "The slab was cut from the crystal, at r²SCAN+rVV10's lattice, as a stoichiometric and nonpolar one whose ending the learned potential PET-MAD chose. Both its sides were relaxed in r²SCAN+rVV10 before its lowest atoms were held. One formula unit was then put on top, in the lowest place that the potential found, as a model of a rough surface. A search with that potential then led to a lower form of its top, which DFT confirmed and relaxed. For this record DFT relaxed all but the 54 held atoms of the slab's 165 (Zr₃₃F₁₃₂), in a periodic cell of 12.59 by 12.59 Å at 75° (1.54 nm²) that is 35 Å high.", "dft": "Plane-wave PAW DFT in our DFT code, with a cutoff of 570 eV (around which the plane waves fade out), the Γ point alone, Gaussian smearing of 0.02 eV and a dipole correction. Each gas is one molecule in a box, at the same cutoff. Structures were converged on r²SCAN+rVV10's own forces, to 0.03 eV/Å unless a doubt says otherwise, by our optimiser, in which a learned potential only chooses the next point. Each energy is then a single point with a search for lower electronic states, magnetic ones included. The values in HSE06-D3(BJ), rev-vdW-DF2, RPBE and ωB97M-V are such single points on r²SCAN+rVV10's structures, and not those methods' own minima or saddles. RPBE has no dispersion term, so can put a state that dispersion binds, as it does a large adsorbed molecule, far too high.", "search": "Each changed surface was searched with the potential PET-MAD-S 1.6, learned from r²SCAN without spin, with D3(BJ) added, in 144 to 480 relaxations from random starts, short hot dynamics, ligands placed anew and hops of anions. Only forms in which every ligand is whole and bonded to the reacting atom, and no other metal atom has moved by over 1.6 Å, were counted. Those counts include a deeper search, from new starts and with more moves of anions, for the surface with 2 I on its Zr atom and 2 F fewer and the surface without its Zr atom and 4 F. The vacancy was also searched without the limit on moves, which gained 0.1 eV at most. More starts were then made from these states' forms and their relatives' (with other ligands, or more or fewer, on this slab or a like one), and most were first relaxed and ranked with a second learned potential. Such a start led DFT to the given form of [the starting surface], [the surface with 1 I on its Zr atom and 1 F fewer] and [the surface with 2 I on its Zr atom and 2 F fewer]. This record's counts and times leave out that ranking, and the starts that weren't kept. Molecules' shapes and spins were searched with the learned potential OrbMol-v2. DFT relaxed the lowest one or few of each, and its own lowest is given. A lower form may exist.", "crystal": "The bulk crystal is ZrF₄ in the space group C2/c, relaxed in r²SCAN+rVV10, with a 3×3×4 mesh of k-points."}, "known_errors": ["This sort missed our check against the temperatures at which chlorosilanes and TiCl₄ begin to etch fluoride powders, which tests only an order. Over 17 cases, the energy of an atom's whole removal from one flat face in r²SCAN+rVV10 put 28 of 38 like pairs (74%) in the measured order, where the mark was 75% and chance gives 50%. Those cases rest on seven slabs, and no other ligand or sort of surface was tested.", "A search with twice the effort and another seed led DFT to a form of one of the changed surfaces over 0.1 eV lower in 11 of 46 repeated cases (by up to 1.33 eV). Those repeats were made without any deeper search. On halides, slabs with 1.5 to 2.1 times the atoms changed 12 cases' energies by 0.076 eV on average (2.1% of their mean size), and by at most 0.22. VASP, on the same structures and where it found the same total moments, changed 26 cases' energies by 0.035 eV on average (1.3% of their mean size), and by at most 0.18. A finer k-mesh changed 24 cases' energies by 0.007 eV on average (0.2% of their mean size), and by at most 0.08.", "With two or more ligands on the atom, one search alone can miss a far lower form. ", "Molecules and crystals passed our check of the changes between like cases, against measured or tabulated enthalpies, which include the vibrations that these energies lack. r²SCAN+rVV10's mean errors, with their shares of the enthalpies' mean size, were 0.17 eV (5%) for 19 sublimations of halides, 0.10 eV (9%) for 13 gaseous dimers and adducts, 0.31 eV (33%) for 9 gas reactions that each exchange two to four F for Cl (half of it from InF₃ alone) and 0.33 eV (35%) for 4 reactions that form gaseous acetylacetonates. In the first two groups its values mostly lie above the enthalpies. On r²SCAN+rVV10's structures the four shares were 4, 8, 50 and 52% in HSE06-D3(BJ); 11, 10, 39 and 46% in rev-vdW-DF2; 43, 42, 41 and 53% in RPBE; 4, 5, 35 and 24% in ωB97M-V.", "Energies are electronic ones, extrapolated to no smearing, with no zero-point, thermal or entropy terms and no spin–orbit coupling. They hold for this slab and coverage, and the slab's size wasn't varied for this case.", "These are differences between minima. No barrier was calculated, nor any decomposition of the ligands, and each gas is the one written molecule, though some would condense or form larger ones."], "values": [{"quantity": "energy to take up the last ligand from its acid", "definition": "[the surface with 1 I on its Zr atom and 1 F fewer] + HI → [the surface with 2 I on its Zr atom and 2 F fewer] + HF", "eV": {"r²SCAN+rVV10": 0.36, "HSE06-D3(BJ)": 0.22, "rev-vdW-DF2": 0.4, "RPBE": 0.47, "ωB97M-V": 0.42}, "agreement": "The 4 methods with dispersion agree on the sign, and span 0.20 eV, or 56% of r²SCAN+rVV10's value. RPBE, without dispersion, has the same sign as r²SCAN+rVV10."}, {"quantity": "energy for the atom to leave with its ligands", "definition": "[the surface with 2 I on its Zr atom and 2 F fewer] → [the surface without its Zr atom and 4 F] + ZrF₂I₂", "eV": {"r²SCAN+rVV10": 2.05, "HSE06-D3(BJ)": 1.74, "rev-vdW-DF2": 1.3, "RPBE": -0.86, "ωB97M-V": 2.1}, "agreement": "The 4 methods with dispersion agree on the sign, and span 0.80 eV, or 39% of r²SCAN+rVV10's value. RPBE, without dispersion, has the opposite sign to r²SCAN+rVV10."}, {"quantity": "energy for the atom to leave as its plain halide", "definition": "[the starting surface] → [the surface without its Zr atom and 4 F] + ZrF₄", "eV": {"r²SCAN+rVV10": 2.1, "HSE06-D3(BJ)": 1.54, "rev-vdW-DF2": 1.21, "RPBE": -0.87, "ωB97M-V": 2.12}, "agreement": "The 4 methods with dispersion agree on the sign, and span 0.91 eV, or 43% of r²SCAN+rVV10's value. RPBE, without dispersion, has the opposite sign to r²SCAN+rVV10."}, {"quantity": "energy of the whole removal from this site", "definition": "[the starting surface] + 2 HI → [the surface without its Zr atom and 4 F] + ZrF₂I₂ + 2 HF", "eV": {"r²SCAN+rVV10": 2.7, "HSE06-D3(BJ)": 1.98, "rev-vdW-DF2": 1.93, "RPBE": -0.15, "ωB97M-V": 2.83}, "agreement": "The 4 methods with dispersion agree on the sign, and span 0.90 eV, or 33% of r²SCAN+rVV10's value. RPBE, without dispersion, has the opposite sign to r²SCAN+rVV10."}, {"quantity": "energy of the whole removal from the bulk crystal", "definition": "[one Zr atom's share of the bulk crystal] + 2 HI → ZrF₂I₂ + 2 HF", "eV": {"r²SCAN+rVV10": 3.19, "HSE06-D3(BJ)": 2.73, "rev-vdW-DF2": 2.61, "RPBE": 1.09, "ωB97M-V": 3.33}, "agreement": "The 4 methods with dispersion agree on the sign, and span 0.72 eV, or 23% of r²SCAN+rVV10's value. RPBE, without dispersion, has the same sign as r²SCAN+rVV10."}, {"quantity": "energy to take up the last ligand from another reagent", "definition": "[the surface with 1 I on its Zr atom and 1 F fewer] + SiI₄ → [the surface with 2 I on its Zr atom and 2 F fewer] + SiFI₃", "eV": {"r²SCAN+rVV10": -0.21, "HSE06-D3(BJ)": -0.16, "rev-vdW-DF2": -0.11, "RPBE": -0.01, "ωB97M-V": -0.15}, "agreement": "The 4 methods with dispersion agree on the sign, and span 0.10 eV, or 48% of r²SCAN+rVV10's value."}, {"quantity": "energy of the whole removal from this site by that reagent", "definition": "[the starting surface] + 2 SiI₄ → [the surface without its Zr atom and 4 F] + ZrF₂I₂ + 2 SiFI₃", "eV": {"r²SCAN+rVV10": 1.56, "HSE06-D3(BJ)": 1.24, "rev-vdW-DF2": 0.93, "RPBE": -1.12, "ωB97M-V": 1.68}, "agreement": "The 4 methods with dispersion agree on the sign, and span 0.75 eV, or 48% of r²SCAN+rVV10's value. RPBE, without dispersion, has the opposite sign to r²SCAN+rVV10."}], "notes": ["HSE06-D3(BJ), rev-vdW-DF2 and above all RPBE put the prepared surface below the rebuilt one, which shifts their values wherever only one side is rebuilt.", "With 1 I, 1 of the surface's own F has gone to a new site, and that state's energy includes this, on which the methods can differ much.", "In the search for the surface with 2 I on its Zr atom and 2 F fewer, the learned potential met a form 0.37 eV below the given one, in which a ligand broke up or bonded to another atom than a metal's, and which DFT didn't calculate. That potential is unreliable where electrons pass to such a metal: it put a hydride on ZrF₄ 2.2 eV lower with its H moved to an F, which in r²SCAN+rVV10 is 2.7 eV higher.", "With 2 I, a form with a ligand on a neighbouring atom may lie lower.", "With 2 I, 1 of the surface's own F has gone to a new site, and that state's energy includes this, on which the methods can differ much."], "states": {"about": "All of these are r²SCAN+rVV10's, unless a key names another method. An atom's number is its place in the cell, and a bonded neighbour is any atom within about 1.3 times the sum of the covalent radii. A slab's gap and edges are those of the whole thin slab at its k-points, surface states and underside included, so they aren't the material's own. Where a molecule has no bound empty level, its LUMO is a state of its box. The dipole is the whole cell's, and is positive where its positive end is on top. Numbers differ from state to state. Positions are those of the reacting atom, its ligands and their bonded neighbours, or of the atoms around a vacancy, with the vacuum along +z.", "each": [{"state": "the starting surface", "formula": "Zr₃₃F₁₃₂", "other_starts_relaxed_by_dft_lie_higher_by_eV": [0.06], "bonded_neighbours_Å": {"Zr161": "F164 1.88, F146 2.00, F165 2.04, F162 2.07, F141 2.07, F163 2.08"}, "bonds_that_tie_it_to_the_surface_Å": {"Zr161": [2.0, 2.04, 2.07, 2.07, 2.08]}, "bader_charges_e": {"Zr161": 2.88}, "gap_eV": {"r²SCAN+rVV10": 5.35, "HSE06-D3(BJ)": 6.89}, "band_edges_from_the_vacuum_eV": {"r²SCAN+rVV10": {"highest_filled": -10.2, "lowest_empty": -4.84}, "HSE06-D3(BJ)": {"highest_filled": -11.37, "lowest_empty": -4.48}}, "dipole_e_Å": 0.36, "positions_Å": "F141 9.02 8.54 17.37; F146 10.94 7.50 18.76; Zr161 9.47 8.69 19.39; F162 7.69 9.72 19.18; F163 10.50 10.39 18.79; F164 9.75 8.88 21.24; F165 8.31 7.00 19.41"}, {"state": "the surface with 1 I on its Zr atom and 1 F fewer", "formula": "Zr₃₃IF₁₃₁", "other_starts_relaxed_by_dft_lie_higher_by_eV": [0.17, 0.18, 0.18, 0.37], "bonded_neighbours_Å": {"Zr161": "F162 1.88, F163 1.98, F164 2.04, F146 2.05, F141 2.10, I165 2.98"}, "bonds_that_tie_it_to_the_surface_Å": {"Zr161": [1.98, 2.04, 2.05, 2.1]}, "ligands'_bonds_to_metal_atoms_Å": ["I: I165–Zr26 3.05, I165–Zr161 2.98"], "rise_from_its_starting_place_Å": 0.22, "bader_charges_e": {"Zr161": 2.78, "I165": -0.49}, "gap_eV": {"r²SCAN+rVV10": 2.97, "HSE06-D3(BJ)": 3.8}, "dipole_e_Å": 0.31}, {"state": "the surface with 2 I on its Zr atom and 2 F fewer", "formula": "Zr₃₃I₂F₁₃₀", "other_starts_relaxed_by_dft_lie_higher_by_eV": [0.17, 0.23], "bonded_neighbours_Å": {"Zr160": "F162 1.98, F163 2.04, F146 2.05, F141 2.10, I164 2.70, I165 2.97"}, "bonds_that_tie_it_to_the_surface_Å": {"Zr160": [1.98, 2.04, 2.05, 2.1]}, "ligands'_bonds_to_metal_atoms_Å": ["I: I164–Zr160 2.70", "I: I165–Zr26 3.05, I165–Zr160 2.97"], "rise_from_its_starting_place_Å": 0.23, "bader_charges_e": {"Zr160": 2.59, "I164": -0.48, "I165": -0.49, "sum over the ligands": -0.97}, "gap_eV": {"r²SCAN+rVV10": 2.87, "HSE06-D3(BJ)": 3.67}, "band_edges_from_the_vacuum_eV": {"r²SCAN+rVV10": {"highest_filled": -7.63, "lowest_empty": -4.76}, "HSE06-D3(BJ)": {"highest_filled": -8.05, "lowest_empty": -4.38}}, "dipole_e_Å": 0.42, "positions_Å": "Zr26 12.32 7.25 17.02; F141 7.91 9.50 18.88; F146 10.32 7.66 17.90; Zr160 9.61 8.53 19.62; F162 10.34 10.21 18.88; F163 8.32 6.96 19.38; I164 9.31 8.93 22.27; I165 12.35 7.46 20.06"}, {"state": "HI", "formula": "HI", "bonded_neighbours_Å": {"H1": "I2 1.61"}, "bader_charges_e": {"H1": -0.06, "I2": 0.06}}, {"state": "HF", "formula": "HF", "bonded_neighbours_Å": {"H1": "F2 0.92"}, "bader_charges_e": {"H1": 0.72, "F2": -0.72}}, {"state": "the surface without its Zr atom and 4 F", "formula": "Zr₃₂F₁₂₈", "other_starts_relaxed_by_dft_lie_higher_by_eV": [0.28], "bonded_neighbours_Å": {"F141": "Zr21 1.88", "F160": "Zr23 1.87", "Zr21": "F141 1.88, F142 1.91, F114 2.12, F111 2.14, F127 2.17, F110 2.21, F128 2.25", "Zr30": "F147 1.87, F128 2.02, F117 2.04, F134 2.04, F139 2.05, F109 2.12", "Zr26": "F148 1.87, F118 2.07, F122 2.08, F120 2.08, F125 2.10, F126 2.15, F121 2.20", "Zr22": "8 F at 2.07 to 2.14"}, "gap_eV": {"r²SCAN+rVV10": 5.56, "HSE06-D3(BJ)": 7.06}, "dipole_e_Å": 0.02, "positions_Å": "Zr21 5.99 9.62 17.95; Zr22 8.85 8.41 15.14; Zr26 12.36 7.21 17.04; Zr30 7.30 5.73 17.91; F141 6.92 10.15 19.50; F160 11.33 11.30 18.92"}, {"state": "ZrF₂I₂", "formula": "ZrI₂F₂", "bonded_neighbours_Å": {"Zr1": "F3 1.88, F2 1.88, I5 2.71, I4 2.71"}, "bader_charges_e": {"Zr1": 2.39, "F2": -0.67, "F3": -0.67, "I4": -0.53, "I5": -0.53}, "homo_lumo_gap_eV": {"r²SCAN+rVV10": 4.06, "HSE06-D3(BJ)": 4.7}, "positions_Å": "Zr1 7.90 7.71 8.03; F2 8.70 6.92 9.54; F3 6.97 6.37 7.09; I4 6.16 9.62 8.82; I5 9.82 8.76 6.44"}, {"state": "ZrF₄", "formula": "ZrF₄", "bonded_neighbours_Å": {"Zr1": "F5 1.90, F3 1.90, F2 1.90, F4 1.90"}, "bader_charges_e": {"Zr1": 2.75, "F5": -0.69}}, {"state": "SiI₄", "formula": "SiI₄", "bonded_neighbours_Å": {"Si1": "I5 2.44, I3 2.44, I2 2.44, I4 2.44"}, "bader_charges_e": {"Si1": 2.04, "I5": -0.51}}, {"state": "SiFI₃", "formula": "SiI₃F", "bonded_neighbours_Å": {"Si1": "F2 1.58, I5 2.42, I3 2.42, I4 2.42"}, "bader_charges_e": {"Si1": 2.5, "F2": -0.87, "I5": -0.54}}]}, "run_times": ["r²SCAN+rVV10 relaxation in our DFT code, with the learned potential PET-MAD choosing the steps, 14 runs (160 to 165 atoms): 61 to 646 s each on 16 vCPUs (AMD EPYC, AMD EPYC 9755, Intel Xeon, Intel Xeon 6975P-C).", "r²SCAN+rVV10 single point in our DFT code, with a search for lower electronic states, 14 runs (160 to 165 atoms): 142 to 715 s each on 16 vCPUs (AMD EPYC, AMD EPYC 9755, Intel Xeon, Intel Xeon 6975P-C).", "search for low forms with the learned potential PET-MAD and D3(BJ), 7 runs (160 to 165 atoms): 2,609 to 4,687 s each on 16 vCPUs (AMD EPYC, Intel Xeon).", "search for low forms with the learned potential PET-MAD and D3(BJ) (165 atoms): 3,458 s on 32 vCPUs (AMD EPYC).", "rev-vdW-DF2 single point in our DFT code, with a search for lower electronic states, 5 runs (160 to 165 atoms): 96 to 190 s each on 16 vCPUs (AMD EPYC, AMD EPYC 9755).", "RPBE single point in our DFT code, with a search for lower electronic states, 5 runs (160 to 165 atoms): 77 to 157 s each on 16 vCPUs (AMD EPYC, AMD EPYC 9755).", "HSE06-D3(BJ) single point in our DFT code, with a search for lower electronic states, 3 runs (165 atoms): 23 to 24 s each on one H100.", "ωB97M-V single point in our DFT code, with a search for lower electronic states, 3 runs (165 atoms): 72 to 79 s each on one H100.", "search for a molecule's low forms with the learned potential OrbMol-v2, 6 runs (2 to 5 atoms): 9 to 18 s each on 8 vCPUs (AMD EPYC, Intel Xeon).", "r²SCAN+rVV10 relaxation of a molecule in our DFT code, with the learned potential OrbMol-v2 choosing the steps, 6 runs (2 to 5 atoms): 12 to 18 s each on 16 vCPUs (AMD EPYC).", "r²SCAN+rVV10 single point of a molecule in our DFT code, with a search for lower electronic states, 6 runs (2 to 5 atoms): 32 to 137 s each on 8 vCPUs (AMD EPYC, Intel Xeon).", "rev-vdW-DF2 single point of a molecule in our DFT code, with a search for lower electronic states, 6 runs (2 to 5 atoms): 18 to 52 s each on 8 vCPUs (AMD EPYC, AMD EPYC 9755).", "RPBE single point of a molecule in our DFT code, with a search for lower electronic states, 6 runs (2 to 5 atoms): 9 to 46 s each on 8 vCPUs (AMD EPYC, Intel Xeon).", "HSE06-D3(BJ) single point of a molecule in our DFT code, with a search for lower electronic states, 2 runs (2 atoms): 19 to 23 s each on 8 vCPUs (AMD EPYC).", "ωB97M-V single point of a molecule in our DFT code, with a search for lower electronic states, 2 runs (2 atoms): 66 to 90 s each on 8 vCPUs (AMD EPYC).", "HSE06-D3(BJ) single point in our DFT code, with a search for lower electronic states, 2 runs (160 atoms): 21 to 22 s each on one H200.", "ωB97M-V single point in our DFT code, with a search for lower electronic states, 2 runs (160 atoms): 59 to 61 s each on one H200.", "HSE06-D3(BJ) single point of a molecule in our DFT code, with a search for lower electronic states (5 atoms): 74 s on 16 vCPUs (Intel Xeon).", "ωB97M-V single point of a molecule in our DFT code, with a search for lower electronic states (5 atoms): 69 s on 16 vCPUs (AMD EPYC).", "HSE06-D3(BJ) single point of a molecule in our DFT code, with a search for lower electronic states, 3 runs (5 atoms): 11 to 17 s each on one H200.", "ωB97M-V single point of a molecule in our DFT code, with a search for lower electronic states, 3 runs (5 atoms): 14 to 20 s each on one H200.", "r²SCAN+rVV10 single point of the bulk crystal in our DFT code, with a search for lower electronic states (30 atoms): 18 s on 16 vCPUs (AMD EPYC).", "rev-vdW-DF2 single point of the bulk crystal in our DFT code, with a search for lower electronic states (30 atoms): 11 s on 16 vCPUs (AMD EPYC).", "RPBE single point of the bulk crystal in our DFT code, with a search for lower electronic states (30 atoms): 10 s on 16 vCPUs (AMD EPYC).", "HSE06-D3(BJ) single point of the bulk crystal in our DFT code, with a search for lower electronic states (30 atoms): 23 s on one H200.", "ωB97M-V single point of the bulk crystal in our DFT code, with a search for lower electronic states (30 atoms): 36 s on one H200."]}